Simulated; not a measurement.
{"formula": "NH6PO4", "space_group": "I-42d", "property": "infrared spectrum", "method": {"name": "r²SCAN, from the harmonic vibrations at Γ and the Born charges", "program": "dft", "known_error": "In our tests of r²SCAN on 200 measured infrared and Raman lines of 41 crystals, half of the frequencies were within 1.6% and nine in ten within 7%, soft ones worst, but no intensity was compared with a measurement."}, "notes": ["By symmetry, the optical modes are 7A1 + 9B1, seen in Raman spectra alone; 9B2 + 18E, seen in both Raman and infrared spectra; and 8A2, seen in neither.", "Only a few kinds of bond are examined in naming a mode's motion, so it may also stretch others.", "The lines are at their harmonic, transverse frequencies, and a negative one is imaginary. Stability away from Γ wasn't calculated. Intensities are areas, averaged over directions and for a mole of the formula as it's written. A relative one has the largest as 100, and is null where symmetry forbids the line. Brackets give the direction of the field that is absorbed. Only the main shares of the kinetic energy are given.", "The remaining notes are on the crystal's structure and ground state.", "The gap in r²SCAN is typically 20 to 30% too narrow, by our tests."], "caution": "Some of these results are doubtful; see the notes after them.", "structure": {"cell": {"a": 7.371, "c": 7.633}, "sites": [["N", "4a", 0, 0, 0], ["H", "8d", 0.3551, 0.25, 0.125], ["H", "16e", -0.1136, 0.5185, 0.1736], ["P", "4b", 0, 0, 0.5], ["O", "16e", 0.0881, 0.6493, 0.8632]], "relaxed_in": "r²SCAN", "starting_structure": "a calculated one from the Materials Project"}, "values": {"infrared_active_lines": 27, "strongest_line_cm-1": null, "as_calculated_for_the_unstable_structure": {"strongest_line_cm-1": null, "its_intensity_km_per_mol": null, "total_intensity_km_per_mol": 22668, "highest_polar_longitudinal_frequency_cm-1": 3343, "lines": [{"frequency_cm-1": -744, "symmetry": "B2 (∥ c)", "relative_intensity": 13, "raman_active": true, "kinetic_energy": "H 71%, P 20%", "motion": "stretches O–H antisymmetrically"}, {"frequency_cm-1": -711, "symmetry": "E (⊥ c)", "relative_intensity": 100, "raman_active": true, "kinetic_energy": "H 70%, P 19%", "motion": "stretches O–H antisymmetrically"}, {"frequency_cm-1": 68, "symmetry": "E (⊥ c)", "relative_intensity": 0, "raman_active": true, "kinetic_energy": "O 89%", "motion": "shifts HO₂ groups"}, {"frequency_cm-1": 114, "symmetry": "B1", "relative_intensity": null, "raman_active": true, "kinetic_energy": "O 65%, P 29%", "motion": "turns HO₂ groups"}, {"frequency_cm-1": 147, "symmetry": "E (⊥ c)", "relative_intensity": 0, "raman_active": true, "kinetic_energy": "O 57%, N 26%"}, {"frequency_cm-1": 179, "symmetry": "B1", "relative_intensity": null, "raman_active": true, "kinetic_energy": "N 74%, H 19%", "motion": "shifts NH₄ groups"}, {"frequency_cm-1": 184, "symmetry": "E (⊥ c)", "relative_intensity": 4, "raman_active": true, "kinetic_energy": "N 57%, H 24%, O 15%", "motion": "shifts NH₄ groups"}, {"frequency_cm-1": 188, "symmetry": "B2 (∥ c)", "relative_intensity": 1, "raman_active": true, "kinetic_energy": "N 65%, H 17%, O 16%", "motion": "shifts NH₄ groups"}, {"frequency_cm-1": 206, "symmetry": "E (⊥ c)", "relative_intensity": 0, "raman_active": true, "kinetic_energy": "N 44%, O 40%", "motion": "shifts NH₄ groups"}, {"frequency_cm-1": 214, "symmetry": "A2", "relative_intensity": null, "raman_active": false, "kinetic_energy": "O 96%", "motion": "shifts HO₂ groups"}, {"frequency_cm-1": 314, "symmetry": "A1", "relative_intensity": null, "raman_active": true, "kinetic_energy": "O 99%", "motion": "turns HO₂ groups"}, {"frequency_cm-1": 343, "symmetry": "A2", "relative_intensity": null, "raman_active": false, "kinetic_energy": "O 99%", "motion": "shifts HO₂ groups"}, {"frequency_cm-1": 348, "symmetry": "E (⊥ c)", "relative_intensity": 0, "raman_active": true, "kinetic_energy": "H 93%", "motion": "turns NH₄ groups"}, {"frequency_cm-1": 363, "symmetry": "E (⊥ c)", "relative_intensity": 0, "raman_active": true, "kinetic_energy": "H 89%", "motion": "turns NH₄ groups"}, {"frequency_cm-1": 398, "symmetry": "E (⊥ c)", "relative_intensity": 2, "raman_active": true, "kinetic_energy": "O 67%, P 21%"}, {"frequency_cm-1": 415, "symmetry": "B2 (∥ c)", "relative_intensity": 0, "raman_active": true, "kinetic_energy": "O 97%", "motion": "shifts HO₂ groups"}, {"frequency_cm-1": 478, "symmetry": "A1", "relative_intensity": null, "raman_active": true, "kinetic_energy": "H 91%", "motion": "turns NH₄ groups"}, {"frequency_cm-1": 488, "symmetry": "B1", "relative_intensity": null, "raman_active": true, "kinetic_energy": "O 82%, P 16%", "motion": "shifts HO₂ groups"}, {"frequency_cm-1": 488, "symmetry": "A2", "relative_intensity": null, "raman_active": false, "kinetic_energy": "H 98%", "motion": "turns NH₄ groups"}, {"frequency_cm-1": 548, "symmetry": "A1", "relative_intensity": null, "raman_active": true, "kinetic_energy": "O 90%"}, {"frequency_cm-1": 551, "symmetry": "B2 (∥ c)", "relative_intensity": 0, "raman_active": true, "kinetic_energy": "O 86%"}, {"frequency_cm-1": 564, "symmetry": "E (⊥ c)", "relative_intensity": 5, "raman_active": true, "kinetic_energy": "O 73%, P 23%"}, {"frequency_cm-1": 688, "symmetry": "B1", "relative_intensity": null, "raman_active": true, "kinetic_energy": "O 79%, P 20%", "motion": "stretches O–H symmetrically"}, {"frequency_cm-1": 696, "symmetry": "E (⊥ c)", "relative_intensity": 0, "raman_active": true, "kinetic_energy": "O 85%"}, {"frequency_cm-1": 883, "symmetry": "A2", "relative_intensity": null, "raman_active": false, "kinetic_energy": "O 89%", "motion": "stretches P–O"}, {"frequency_cm-1": 985, "symmetry": "A1", "relative_intensity": null, "raman_active": true, "kinetic_energy": "O 99%", "motion": "stretches P–O"}, {"frequency_cm-1": 1070, "symmetry": "B1", "relative_intensity": null, "raman_active": true, "kinetic_energy": "O 65%, P 32%", "motion": "stretches P–O"}, {"frequency_cm-1": 1100, "symmetry": "E (⊥ c)", "relative_intensity": 4, "raman_active": true, "kinetic_energy": "O 60%, P 36%", "motion": "stretches P–O"}, {"frequency_cm-1": 1178, "symmetry": "A2", "relative_intensity": null, "raman_active": false, "kinetic_energy": "H 94%"}, {"frequency_cm-1": 1183, "symmetry": "E (⊥ c)", "relative_intensity": 15, "raman_active": true, "kinetic_energy": "P 37%, O 34%, H 29%", "motion": "stretches P–O"}, {"frequency_cm-1": 1186, "symmetry": "B2 (∥ c)", "relative_intensity": 0, "raman_active": true, "kinetic_energy": "P 38%, H 35%, O 27%", "motion": "stretches P–O"}, {"frequency_cm-1": 1277, "symmetry": "B2 (∥ c)", "relative_intensity": 2, "raman_active": true, "kinetic_energy": "H 88%", "motion": "bends HO₂ groups"}, {"frequency_cm-1": 1282, "symmetry": "E (⊥ c)", "relative_intensity": 0, "raman_active": true, "kinetic_energy": "H 94%", "motion": "bends HO₂ groups"}, {"frequency_cm-1": 1288, "symmetry": "A2", "relative_intensity": null, "raman_active": false, "kinetic_energy": "H 93%", "motion": "bends HO₂ groups"}, {"frequency_cm-1": 1376, "symmetry": "B1", "relative_intensity": null, "raman_active": true, "kinetic_energy": "H 97%", "motion": "bends HO₂ groups"}, {"frequency_cm-1": 1378, "symmetry": "A1", "relative_intensity": null, "raman_active": true, "kinetic_energy": "H 97%", "motion": "bends HO₂ groups"}, {"frequency_cm-1": 1392, "symmetry": "E (⊥ c)", "relative_intensity": 0, "raman_active": true, "kinetic_energy": "H 90%", "motion": "bends HO₂ groups"}, {"frequency_cm-1": 1418, "symmetry": "B2 (∥ c)", "relative_intensity": 0, "raman_active": true, "kinetic_energy": "H 87%", "motion": "bends NH₄ groups"}, {"frequency_cm-1": 1457, "symmetry": "B1", "relative_intensity": null, "raman_active": true, "kinetic_energy": "H 86%", "motion": "bends NH₄ groups"}, {"frequency_cm-1": 1499, "symmetry": "E (⊥ c)", "relative_intensity": 3, "raman_active": true, "kinetic_energy": "H 87%", "motion": "bends NH₄ groups"}, {"frequency_cm-1": 1535, "symmetry": "E (⊥ c)", "relative_intensity": 0, "raman_active": true, "kinetic_energy": "H 88%", "motion": "bends NH₄ groups"}, {"frequency_cm-1": 1694, "symmetry": "A1", "relative_intensity": null, "raman_active": true, "kinetic_energy": "H 100%", "motion": "bends NH₄ groups"}, {"frequency_cm-1": 1750, "symmetry": "A2", "relative_intensity": null, "raman_active": false, "kinetic_energy": "H 100%", "motion": "bends NH₄ groups"}, {"frequency_cm-1": 1767, "symmetry": "B2 (∥ c)", "relative_intensity": 0, "raman_active": true, "kinetic_energy": "H 100%", "motion": "bends NH₄ groups"}, {"frequency_cm-1": 1797, "symmetry": "B1", "relative_intensity": null, "raman_active": true, "kinetic_energy": "H 100%", "motion": "bends NH₄ groups"}, {"frequency_cm-1": 3247, "symmetry": "A2", "relative_intensity": null, "raman_active": false, "kinetic_energy": "H 100%", "motion": "stretches N–H symmetrically"}, {"frequency_cm-1": 3250, "symmetry": "A1", "relative_intensity": null, "raman_active": true, "kinetic_energy": "H 100%", "motion": "stretches N–H symmetrically"}, {"frequency_cm-1": 3281, "symmetry": "B1", "relative_intensity": null, "raman_active": true, "kinetic_energy": "H 91%", "motion": "stretches N–H antisymmetrically"}, {"frequency_cm-1": 3286, "symmetry": "B2 (∥ c)", "relative_intensity": 7, "raman_active": true, "kinetic_energy": "H 91%", "motion": "stretches N–H antisymmetrically"}, {"frequency_cm-1": 3291, "symmetry": "E (⊥ c)", "relative_intensity": 4, "raman_active": true, "kinetic_energy": "H 91%", "motion": "stretches N–H antisymmetrically"}, {"frequency_cm-1": 3295, "symmetry": "E (⊥ c)", "relative_intensity": 17, "raman_active": true, "kinetic_energy": "H 91%", "motion": "stretches N–H antisymmetrically"}]}}, "ground_state": {"method": "r²SCAN", "program": "dft", "energy_above_hull_meV_per_atom": 6, "magnetic_order": "none"}, "notes_on_the_results": {"notes": ["The mode at 711i cm⁻¹ would give the strongest line if its frequency were real. No line or strength counts as a value, since the structure is unstable.", "The Born charges, as means over directions and each element's atoms, are −0.70 for N, 0.70 for H, 3.29 for P and −1.70 for O. A line's dipole needn't follow from the mean Born charges, since their principal values run from 0.23 to 2.71 for H and from −2.64 to −0.89 for O.", "An imaginary frequency means that in r²SCAN the crystal would distort along that vibration. Moving the atoms along the vibration at 744i cm⁻¹ would lower the space group to Fdd2.", "A proton lies in a short hydrogen bond, which harmonic vibrations describe poorly.", "The remaining notes are on the crystal's structure and ground state.", "The crystal lies 6 meV per atom above another structure of this formula, one from the Materials Project in space group Fdd2, made of separate H₂PO₄ and NH₄ groups."]}, "run_times": {"this_property": ["r²SCAN DFPT Γ-point phonons, permittivity and Born charges with their ground state (24 atoms, 45 k-points, further k-points of its own for the field's response): 16 s on 16 vCPUs (AMD EPYC)."]}}